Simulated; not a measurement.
{"material": "P4/mmm PdHg(110) on Fm-3m HfN(100)", "family": "joints between two conductors", "design": {"substrate": "HfN", "film": "PdHg", "fit": 1}, "method": "One abrupt interface between two stoichiometric slabs in vacuum, at 0 K, with the film strained to the substrate. Indices are on the axes of each space group's standard setting. Each crystal was relaxed beforehand in r²SCAN+rVV10 in VASP. The learned potential PET-MAD ranked its faces and endings, and with D3 chose the arrangement, and but for magnetic metals and some other magnets set the film's thinning and inner displacements and each slab's far face, which DFT holds as they are. r²SCAN+rVV10 in our DFT code (PAW, 480 eV, dipole correction) relaxed up to 6 Å on each side of the interface, and the same atoms of each slab alone, for up to three pairs of endings. The values are those of the pair with the highest work of separation less the cost of its two cuts, which is the potential's less what the bare slabs gain in DFT.", "check_against_measurements": {"summary": "The works were compared with published values for 30 pairs. The 6 pairs of solid elements, whose values rest on estimated surface energies, were 0.27 J/m² off (root mean square), but the 24 of a metal on a carbide, nitride or boride, mostly measured as liquid drops and then raised by 28% (the median by which the solid metals' calculated surface energies exceed their liquids' measured surface tensions), were 1.3 J/m² too high on average, and their differences hardly beat predicting none (1.15 against 1.26 J/m²). The work functions of 41 faces, nearly all of elements, were 0.31 eV off, and 0.11 eV too low on average. Works between other compounds, and the distance, are unchecked. About a fifth of the library was added after this comparison: most of its magnets, ordered alloys and semimetals, every crystal of over 24 atoms, and those with Pr, Nd or a noble gas.", "properties": {"work of separation": {"bar": "missed, with an error in a change of 1.18 J/m², against a bar of 0.45 and 1.44 for predicting no change", "least_change_taken_as_resolved": "1.45 J/m²"}, "contact potential": {"bar": "missed, with an error in a change of 0.41 eV, against a bar of 0.30 and 0.82 for predicting no change", "least_change_taken_as_resolved": "0.45 eV"}}}, "warnings": ["Nothing tests how far the two crystals would react in time, or whether this interface could be grown. Other faces, endings or oxygen contents can give very different values."], "substrate": {"formula": "HfN", "space_group": "Fm-3m", "lattice_lengths_A": [4.514, 4.514, 4.514], "face": "(100)", "cells_in_the_ending": 1, "outer_planes_before_relaxing": "HfN, HfN at 2.3 Å", "on_the_relaxed_bare_face": "each element's outermost atom lies at a depth of 0.0 Å for N and 0.2 Å for Hf", "bare_work_function_eV": 2.17}, "film": {"formula": "PdHg", "space_group": "P4/mmm", "lattice_lengths_A": [3.03, 3.03, 3.791], "face": "(110)", "cells_in_the_ending": 1, "outer_planes_before_relaxing": "PdHg, PdHg at 2.1 Å", "on_the_relaxed_bare_face": "each element's outermost atom lies at a depth of 0.0 Å for Hg and 0.3 Å for Pd", "note": "The lattice lengths are the unstrained crystal's, and the bare levels the strained film's.", "bare_work_function_eV": 4.49}, "fit": "6 cells of PdHg(110) on 10 of HfN(100), with [1-12] along [010], in 101.9 Å² and 192 atoms; the film is strained by +4.0% and +0.5% in the plane and −2.9% along its normal", "values": {"work_of_separation_J_per_m2": 2.06, "shortest_distance_across_A": 2.27, "contact_potential_eV": 2.33}, "standard_errors": {}, "definitions": {"work_of_separation_J_per_m2": "The energy to part the interface into two relaxed slabs, with the film still strained.", "shortest_distance_across_A": "The shortest distance between an atom of the substrate and one of the film.", "contact_potential_eV": "The film's work function less the substrate's, on the bare faces that join."}, "search": ["the learned potential PET-MAD, with D3's dispersion, relaxed 32 placings, and has a work of separation of 1.85 J/m² for this one", "HfN ends, before relaxing and in one cell of its face, in HfN, HfN at 2.3 Å", "PdHg ends, before relaxing and in one cell of its face, in PdHg, PdHg at 2.1 Å", "PdHg's (110) is (100) on the fcc-like axes that are often used for it"], "other_endings": [], "bonding": "shortest distance across 2.27 Å (Pd–N, the film's atom first); contacts within 1.17 times their covalent radii and 0.7 Å of both atoms' shortest: Pd–N 1.0 per nm² at 2.27 Å, Pd–Hf 5.9 per nm² at 2.73–3.04 Å, Hg–Hf 11.8 per nm² at 2.87–3.51 Å", "structure": {"cell_A": [[-6.384, 6.384, 0.0], [-9.576, -6.384, 0.0], [0.0, 0.0, 38.4]], "symbols": "Hf N Hf N Hf N Hf N Hf N Hf N Hf N Hf N Hf N Hf N Hf N Hf N Hf N Hf N Hf N Hf N Hf N Hf N Hf N Hf N Hf N Hf N Hf N Hf N Hf N Hf N Hf N Hf N Hf N Hf N Hf N Hf N Hf N Hf N Hf N Hf N Hf N Hf N Hf N Hf N Hf N Hf N Hf N Hf N Hf N Hf N Hf N Hf N Hf N Hf N Hf N Hf N Hf N Hf N Hf N Hf N Hf N Hf N Hf N Hf N Pd Hg Pd Hg Pd Hg Pd Hg Pd Hg Pd Hg Pd Hg Pd Hg Pd Hg Pd Hg Pd Hg Pd Hg Pd Hg Pd Hg Pd Hg Pd Hg Pd Hg Pd Hg Pd Hg Pd Hg Pd Hg Pd Hg Pd Hg Pd Hg Pd Hg Pd Hg Pd Hg Pd Hg Pd Hg Pd Hg Pd Hg Pd Hg Pd Hg Pd Hg Pd Hg Pd Hg", "substrate_atoms": 120, "positions_from_the_learned_potential_A": [[-11.17, 1.6, 7.08], [-12.76, -0.0, 6.88], [-12.77, -0.0, 9.24], [-11.17, 1.6, 9.22], [-11.17, 1.6, 11.5], [-12.77, -0.0, 11.5], [-12.77, -0.0, 13.76], [-11.17, 1.6, 13.72], [-11.18, 1.6, 15.96], [-12.76, -0.0, 16.08], [-12.72, -0.03, 18.29], [-11.17, 1.6, 18.21], [-7.98, -1.6, 7.08], [-9.57, -3.19, 6.88], [-9.57, -3.19, 9.24], [-7.98, -1.6, 9.22], [-7.98, -1.6, 11.5], [-9.58, -3.19, 11.5], [-9.58, -3.19, 13.76], [-7.98, -1.59, 13.72], [-7.98, -1.6, 15.99], [-9.58, -3.2, 16.12], [-9.6, -3.17, 18.47], [-7.98, -1.59, 18.14], [-7.98, 1.6, 7.08], [-9.57, -0.0, 6.88], [-9.57, -0.0, 9.24], [-7.98, 1.6, 9.22], [-7.98, 1.6, 11.5], [-9.58, -0.0, 11.5], [-9.57, -0.0, 13.76], [-7.98, 1.6, 13.72], [-7.96, 1.6, 15.99], [-9.57, 0.01, 16.1], [-9.52, 0.03, 18.33], [-7.98, 1.61, 18.19], [-7.98, 4.79, 7.08], [-9.57, 3.19, 6.88], [-9.57, 3.19, 9.24], [-7.98, 4.79, 9.22], [-7.98, 4.79, 11.5], [-9.58, 3.19, 11.5], [-9.58, 3.2, 13.76], [-7.98, 4.79, 13.72], [-7.97, 4.8, 15.99], [-9.58, 3.2, 16.08], [-9.63, 3.22, 18.28], [-7.99, 4.81, 18.15], [-4.78, -1.6, 7.08], [-6.38, -3.19, 6.88], [-6.38, -3.19, 9.24], [-4.78, -1.6, 9.22], [-4.79, -1.6, 11.5], [-6.38, -3.19, 11.5], [-6.39, -3.19, 13.76], [-4.79, -1.59, 13.72], [-4.8, -1.58, 15.98], [-6.39, -3.2, 16.1], [-6.44, -3.21, 18.35], [-4.79, -1.59, 18.16], [-4.78, 1.6, 7.08], [-6.38, -0.0, 6.88], [-6.38, -0.0, 9.24], [-4.78, 1.6, 9.22], [-4.79, 1.6, 11.5], [-6.38, -0.0, 11.5], [-6.38, 0.0, 13.76], [-4.79, 1.6, 13.73], [-4.8, 1.6, 16.0], [-6.38, 0.01, 16.11], [-6.36, -0.02, 18.47], [-4.78, 1.59, 18.18], [-14.36, -1.6, 7.08], [-6.38, 3.19, 6.88], [-6.38, 3.19, 9.24], [-14.36, -1.6, 9.22], [-4.79, 4.79, 11.5], [-6.38, 3.19, 11.5], [-6.39, 3.19, 13.76], [-14.36, -1.6, 13.72], [-4.8, 4.78, 15.99], [-6.39, 3.2, 16.12], [-6.45, 3.21, 18.45], [-4.78, 4.77, 18.15], [-11.17, -4.79, 7.08], [-3.19, -0.0, 6.88], [-3.19, -0.0, 9.24], [-11.17, -4.79, 9.22], [-1.6, 1.6, 11.5], [-3.19, -0.0, 11.5], [-3.19, 0.0, 13.76], [-11.17, -4.78, 13.73], [-1.59, 1.59, 16.0], [-3.2, 0.01, 16.1], [-3.17, -0.0, 18.41], [-11.18, -4.78, 18.18], [-11.17, -1.6, 7.08], [-12.76, -3.19, 6.88], [-12.77, -3.19, 9.24], [-11.17, -1.6, 9.22], [-11.17, -1.6, 11.5], [-3.19, 3.19, 11.5], [-3.2, 3.19, 13.76], [-11.17, -1.6, 13.72], [-11.16, -1.61, 15.98], [-3.19, 3.19, 16.1], [-3.22, 3.2, 18.4], [-11.17, -1.6, 18.16], [-7.98, -4.79, 7.08], [-15.95, -0.0, 6.88], [-15.96, -0.0, 9.24], [-7.98, -4.79, 9.22], [-7.98, -4.79, 11.5], [0.0, 0.0, 11.5], [-9.58, -6.38, 13.76], [-7.98, -4.79, 13.72], [-8.0, -4.79, 15.99], [-15.96, -0.0, 16.12], [-15.9, -0.02, 18.44], [-7.98, -4.8, 18.18], [-4.26, -2.61, 31.18], [-6.66, -4.21, 31.52], [-11.18, 1.65, 29.27], [-6.12, -2.08, 29.24], [-4.26, -2.61, 27.19], [-6.65, -4.21, 27.19], [-11.18, 1.64, 25.12], [-6.12, -2.09, 25.12], [-4.26, -2.61, 23.04], [-6.58, -4.23, 22.97], [-11.18, 1.63, 20.52], [-6.16, -2.03, 20.98], [-9.05, -5.8, 31.18], [-1.87, -1.02, 31.52], [-6.39, 4.84, 29.27], [-1.34, 1.11, 29.24], [-9.05, -5.81, 27.19], [-1.87, -1.02, 27.19], [-6.39, 4.83, 25.14], [-1.34, 1.12, 25.13], [-9.04, -5.78, 23.08], [-1.86, -1.01, 23.08], [-6.4, 4.84, 21.0], [-1.35, 1.07, 20.92], [-7.99, -1.54, 31.18], [-10.38, -3.15, 31.52], [-8.52, -3.67, 29.27], [-9.85, -1.02, 29.24], [-7.99, -1.55, 27.19], [-10.38, -3.15, 27.19], [-8.48, -3.68, 25.11], [-9.86, -1.0, 25.12], [-7.99, -1.55, 23.11], [-10.38, -3.16, 23.08], [-8.58, -3.67, 21.0], [-9.81, -1.06, 20.98], [-3.2, 1.65, 31.18], [-5.59, 0.05, 31.52], [-3.73, -0.48, 29.27], [-5.06, 2.18, 29.24], [-3.2, 1.64, 27.19], [-5.59, 0.05, 27.19], [-3.73, -0.49, 25.12], [-5.06, 2.17, 25.13], [-3.2, 1.64, 23.04], [-5.61, 0.07, 23.08], [-3.75, -0.45, 21.03], [-5.04, 2.22, 20.92], [-11.71, -0.48, 31.18], [-4.53, 4.3, 31.52], [-12.24, -2.61, 29.27], [-13.57, 0.05, 29.24], [-11.71, -0.49, 27.19], [-4.53, 4.3, 27.19], [-12.24, -2.6, 25.13], [-13.57, 0.06, 25.12], [-11.72, -0.48, 23.05], [-4.54, 4.29, 23.08], [-12.23, -2.64, 21.02], [-13.63, 0.02, 21.0], [-6.92, 2.71, 31.18], [-9.32, 1.11, 31.52], [-7.45, 0.58, 29.27], [-8.78, 3.24, 29.24], [-6.92, 2.71, 27.19], [-9.31, 1.11, 27.19], [-7.49, 0.59, 25.11], [-8.79, 3.23, 25.12], [-6.94, 2.69, 23.08], [-9.39, 1.13, 22.97], [-7.4, 0.58, 20.98], [-8.74, 3.27, 21.0]], "relaxed_positions_A": [[-11.17, 1.6, 7.08], [-12.76, -0.0, 6.88], [-12.77, -0.0, 9.24], [-11.17, 1.6, 9.22], [-11.17, 1.6, 11.5], [-12.77, 0.0, 11.5], [-12.77, -0.0, 13.79], [-11.17, 1.6, 13.7], [-11.17, 1.6, 15.96], [-12.77, -0.0, 16.1], [-12.74, -0.02, 18.28], [-11.17, 1.6, 18.24], [-7.98, -1.6, 7.08], [-9.57, -3.19, 6.88], [-9.57, -3.19, 9.24], [-7.98, -1.6, 9.22], [-7.98, -1.6, 11.5], [-9.58, -3.19, 11.5], [-9.58, -3.2, 13.78], [-7.98, -1.6, 13.69], [-7.98, -1.6, 15.99], [-9.57, -3.19, 16.14], [-9.59, -3.17, 18.46], [-7.98, -1.59, 18.15], [-7.98, 1.6, 7.08], [-9.57, -0.0, 6.88], [-9.57, -0.0, 9.24], [-7.98, 1.6, 9.22], [-7.98, 1.6, 11.5], [-9.58, 0.0, 11.5], [-9.58, 0.0, 13.79], [-7.98, 1.6, 13.7], [-7.96, 1.59, 15.98], [-9.57, 0.01, 16.11], [-9.53, 0.02, 18.32], [-7.99, 1.61, 18.18], [-7.98, 4.79, 7.08], [-9.57, 3.19, 6.88], [-9.57, 3.19, 9.24], [-7.98, 4.79, 9.22], [-7.98, 4.79, 11.5], [-9.58, 3.19, 11.5], [-9.58, 3.19, 13.79], [-7.98, 4.79, 13.69], [-7.98, 4.8, 15.98], [-9.58, 3.2, 16.1], [-9.61, 3.21, 18.28], [-8.0, 4.81, 18.15], [-4.78, -1.6, 7.08], [-6.38, -3.19, 6.88], [-6.38, -3.19, 9.24], [-4.78, -1.6, 9.22], [-4.79, -1.6, 11.5], [-6.38, -3.19, 11.5], [-6.38, -3.19, 13.79], [-4.79, -1.6, 13.69], [-4.8, -1.57, 15.98], [-6.39, -3.2, 16.12], [-6.43, -3.21, 18.33], [-4.78, -1.6, 18.17], [-4.78, 1.6, 7.08], [-6.38, -0.0, 6.88], [-6.38, -0.0, 9.24], [-4.78, 1.6, 9.22], [-4.79, 1.6, 11.5], [-6.38, 0.0, 11.5], [-6.38, 0.01, 13.78], [-4.79, 1.6, 13.7], [-4.79, 1.6, 15.99], [-6.39, 0.01, 16.14], [-6.37, -0.02, 18.46], [-4.78, 1.59, 18.18], [-14.36, -1.6, 7.08], [-6.38, 3.19, 6.88], [-6.38, 3.19, 9.24], [-14.36, -1.6, 9.22], [-4.79, 4.79, 11.5], [-6.38, 3.19, 11.5], [-6.38, 3.19, 13.79], [-14.36, -1.6, 13.69], [-4.79, 4.78, 15.98], [-6.39, 3.2, 16.14], [-6.42, 3.21, 18.41], [-4.77, 4.77, 18.15], [-11.17, -4.79, 7.08], [-3.19, -0.0, 6.88], [-3.19, -0.0, 9.24], [-11.17, -4.79, 9.22], [-1.6, 1.6, 11.5], [-3.19, 0.0, 11.5], [-3.19, 0.0, 13.78], [-11.17, -4.79, 13.7], [-1.59, 1.6, 15.99], [-3.19, 0.01, 16.11], [-3.18, -0.01, 18.39], [-11.18, -4.78, 18.18], [-11.17, -1.6, 7.08], [-12.76, -3.19, 6.88], [-12.77, -3.19, 9.24], [-11.17, -1.6, 9.22], [-11.17, -1.6, 11.5], [-3.19, 3.19, 11.5], [-3.19, 3.19, 13.78], [-11.17, -1.6, 13.69], [-11.16, -1.62, 15.98], [-3.19, 3.19, 16.12], [-3.21, 3.21, 18.39], [-11.18, -1.59, 18.17], [-7.98, -4.79, 7.08], [-15.95, -0.0, 6.88], [-15.96, -0.0, 9.24], [-7.98, -4.79, 9.22], [-7.98, -4.79, 11.5], [0.0, 0.0, 11.5], [-9.58, -6.38, 13.79], [-7.98, -4.79, 13.7], [-8.0, -4.78, 15.98], [-15.96, -0.0, 16.14], [-15.92, -0.02, 18.41], [-7.97, -4.8, 18.18], [-4.27, -2.61, 31.22], [-6.66, -4.21, 31.55], [-11.18, 1.65, 29.3], [-6.13, -2.08, 29.28], [-4.26, -2.61, 27.22], [-6.66, -4.21, 27.23], [-11.18, 1.64, 25.14], [-6.12, -2.1, 25.17], [-4.28, -2.63, 23.1], [-6.6, -4.23, 22.97], [-11.19, 1.63, 20.51], [-6.21, -2.03, 20.98], [-9.05, -5.8, 31.22], [-1.87, -1.02, 31.55], [-6.39, 4.84, 29.3], [-1.34, 1.11, 29.28], [-9.05, -5.81, 27.22], [-1.87, -1.02, 27.23], [-6.39, 4.83, 25.17], [-1.34, 1.12, 25.17], [-9.03, -5.82, 23.13], [-1.86, -1.01, 23.1], [-6.4, 4.84, 20.98], [-1.36, 1.08, 20.95], [-7.99, -1.54, 31.22], [-10.38, -3.14, 31.55], [-8.52, -3.67, 29.3], [-9.85, -1.01, 29.28], [-7.99, -1.55, 27.22], [-10.38, -3.15, 27.23], [-8.49, -3.7, 25.14], [-9.86, -1.0, 25.17], [-7.99, -1.55, 23.2], [-10.37, -3.15, 23.1], [-8.62, -3.71, 20.99], [-9.76, -1.08, 20.99], [-3.2, 1.65, 31.22], [-5.59, 0.05, 31.55], [-3.73, -0.48, 29.3], [-5.06, 2.18, 29.28], [-3.2, 1.64, 27.22], [-5.59, 0.05, 27.23], [-3.74, -0.5, 25.14], [-5.06, 2.17, 25.17], [-3.2, 1.64, 23.11], [-5.61, 0.05, 23.09], [-3.73, -0.44, 21.03], [-5.04, 2.21, 20.95], [-11.71, -0.48, 31.22], [-4.53, 4.3, 31.55], [-12.24, -2.61, 29.3], [-13.57, 0.05, 29.28], [-11.71, -0.49, 27.22], [-4.53, 4.3, 27.23], [-12.24, -2.6, 25.15], [-13.56, 0.06, 25.16], [-11.69, -0.47, 23.1], [-4.54, 4.29, 23.1], [-12.24, -2.67, 21.03], [-13.6, -0.02, 21.02], [-6.93, 2.71, 31.22], [-9.32, 1.11, 31.55], [-7.45, 0.58, 29.3], [-8.79, 3.24, 29.28], [-6.92, 2.71, 27.22], [-9.32, 1.11, 27.23], [-7.48, 0.6, 25.14], [-8.8, 3.22, 25.16], [-6.94, 2.72, 23.13], [-9.37, 1.12, 22.98], [-7.35, 0.61, 20.97], [-8.77, 3.29, 21.02]], "largest_force_eV_per_A": 0.029}, "run_times": ["structure search with the learned potential PET-MAD and D3 (192 atoms): 161 s on 16 vCPUs (Intel Xeon).", "r²SCAN+rVV10 relaxation of a slab in our DFT code, 3 runs (72 to 192 atoms): 179 to 642 s each on 16 vCPUs (AMD EPYC, Intel Xeon).", "r²SCAN+rVV10 single point of a slab in our DFT code (192 atoms): 574 s on 60 vCPUs (Intel Xeon).", "r²SCAN+rVV10 single point of a slab in our DFT code, 2 runs (72 to 120 atoms): 95 to 277 s each on 16 vCPUs (Intel Xeon)."]}